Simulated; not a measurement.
{"material": "BaSnO₃/LaAl₀.₅Lu₀.₅O₃ on NdScO₃(001)", "family": "junctions of perovskite oxides", "design": {"substrate": "NdScO3", "face": "001", "first": "BaSnO3", "second": "LaAl0.5Lu0.5O3"}, "junction": "BaSnO₃/LaAl₀.₅Lu₀.₅O₃ on NdScO₃(001)", "structure": "perovskite", "substrate": "NdScO₃", "face": "(001)", "method": {"program": "dft", "version": "0.2.0 for most permittivities and relaxations of superlattices", "settings": "PAW at 520 eV. Each layer is relaxed in r²SCAN as a strained bulk crystal. Its band edges are those of a dielectric-dependent hybrid, which is PBE0 with its share of exact exchange set once to the inverse of the layer's electronic permittivity in r²SCAN. r²SCAN adds the shifts from a finer k-mesh and from spin–orbit coupling. The potentials at the atoms of an r²SCAN superlattice line up the two layers, whose middles are held while the interfaces relax, and the barriers are the mean of its two interfaces'."}, "check_against_measurements": {"summary": "The barrier for holes was compared with five measured junctions (Schafranek et al., 2011; Treske et al., 2015; Baniecki et al., 2017; Kim et al., 2019; Hoffmann et al., 2026), which are too few for a verdict. Two of the five are photoemission values that their authors think 0.3 and 0.4 eV too small, and two more junctions were left out since laboratories disagree. Its mean error was 0.58 eV in a value, more than the measured values' mean size of 0.34 eV, and 0.43 eV in a change between two junctions, which beats predicting no change (0.73 eV) only through one of the five. Two barriers calculated as 1.1 eV were measured as 0.16 and 0.30 eV, and one calculated as −0.54 eV as 0.15 eV. HSE06, which hadn't been chosen beforehand, did better on the same five, with 0.37 eV in a value and 0.16 eV in a change. The barrier for electrons did worse than predicting no change, with a mean error of 1.2 eV on six junctions, whose values were derived from valence offsets and gaps, or from tunnelling fits that their authors call underestimates (Kim et al., 2017 and 2019; Cho et al., 2021). Alloys and the gaps are unchecked.", "properties": {"barrier for holes": {"bar": "missed, with too few cases, an error in a change of 0.43 eV, against a bar of 0.35 and 0.73 for predicting no change, and an error in a value of 0.58 eV, against a bar of 0.17", "least_change_taken_as_resolved": "0.75 eV"}}, "failed": {"barrier for electrons": "an error in a change of 0.83 eV, against a bar of 0.13 and 0.27 for predicting no change"}}, "warnings": "An alloy is one small ordered cell, the interfaces are undoped, and the atoms don't vibrate. Whether a layer could be grown, or would relax its strain, separate or take another structure, is untested. Each bulk layer keeps a centre of inversion, so a ferroelectric is calculated unpolarised. The superlattice's free planes can polarise. In five junctions with a titanate, barring their moves in the plane changed the r²SCAN line-up by up to 0.05 eV. Relaxed in the DFT code's r²SCAN, eleven alloys' lattice constants lay from 0.1% below to 0.8% above the interpolated ones, so an alloy's strains can be out by that much. Two B cations in equal amounts are in rock-salt order, whose gap may be far from a random alloy's. The layers share an AO plane at one interface and a BO₂ plane at the other, and the barriers are the mean of the two. Those planes leave no charge even where the cations' valences differ, so any electron gas is left out.", "definitions": "The barrier for electrons is the second layer's conduction edge less the first's, and that for holes is the first's valence edge less the second's. Of the four methods, the last is the result, and the only one that the check against measurements speaks of. The substrate only sets the lattice in the plane. Strain is positive under tension, against a lattice that in an alloy is interpolated linearly between calculated ones.", "barriers_from_the_first_layer_into_the_second_eV": {"r²SCAN": {"electrons": 3.324, "holes": -0.689}, "HSE06": {"electrons": 3.624, "holes": -0.651}, "dielectric-dependent hybrid": {"electrons": 3.636, "holes": -0.704}, "that hybrid with spin–orbit coupling": {"electrons": 3.625, "holes": -0.815}}, "calculated_alignment": "staggered (type II)", "layers": [{"material": "BaSnO₃", "is_an_ordered_model_of_an_alloy": false, "strains_along_the_cell_vectors_in_the_plane_percent": [-2.72, -2.72], "principal_strains_in_the_plane_percent": [-2.72, -2.72], "strain_along_the_growth_percent": 2.09, "mean_bonds_A": {"Sn–O": 2.046}, "mean_B_O_B_angles_degrees": {"in the plane": 171.5, "across the plane": 179.9}, "electronic_permittivity_r2scan": 4.25, "share_of_exact_exchange": 0.235, "orbitals_of_the_edges_r2scan": {"valence": {"O 2p": 0.995}, "conduction": {"O 2s": 0.259, "O 2p": 0.055, "Sn 5s": 0.634, "Ba 5s": 0.008, "Ba 6s": 0.045}}, "gap_eV": {"r²SCAN": 2.093, "HSE06": 3.049, "dielectric-dependent hybrid": 3.625, "that hybrid with spin–orbit coupling": 3.632}, "structure_before_relaxing_A": {"symbols": ["O", "O", "O", "O", "O", "O", "O", "O", "O", "O", "O", "O", "Sn", "Sn", "Sn", "Sn", "Ba", "Ba", "Ba", "Ba"], "cell": [[5.683, 0.0, 0.0], [0.0, 5.683, 0.0], [0.0, 0.0, 8.399927]], "positions": [[1.278675, 1.562825, -0.209994], [4.120175, 1.278675, 0.209994], [1.562825, 4.404325, -0.209994], [4.404325, 4.120175, 0.209994], [0.284156, 0.0, 2.099982], [2.557344, 2.8415, 2.099982], [1.562825, 1.278675, 4.409958], [4.404325, 1.562825, 3.98997], [1.278675, 4.120175, 4.409958], [4.120175, 4.404325, 3.98997], [-0.284156, 0.0, 6.299945], [3.125656, 2.8415, 6.299945], [0.0, 0.0, 0.0], [2.8415, 2.8415, 0.0], [0.0, 0.0, 4.199964], [2.8415, 2.8415, 4.199964], [2.8415, 0.0, 2.099982], [0.0, 2.8415, 2.099982], [2.8415, 0.0, 6.299945], [0.0, 2.8415, 6.299945]]}, "structure_after_relaxing_A": {"symbols": ["O", "O", "O", "O", "O", "O", "O", "O", "O", "O", "O", "O", "Sn", "Sn", "Sn", "Sn", "Ba", "Ba", "Ba", "Ba"], "cell": [[5.683, 0.0, 0.0], [0.0, 5.683, 0.0], [0.0, -0.00079, 8.434666]], "positions": [[1.314702, 1.526013, 8.433425], [4.156202, 1.314697, 0.001241], [1.526798, 4.367513, 8.433425], [4.368298, 4.156197, 0.001241], [0.001908, -0.000198, 2.108667], [2.839592, 2.841302, 2.108667], [1.526798, 1.314302, 4.218574], [4.368298, 1.526408, 4.216092], [1.314702, 4.155802, 4.218574], [4.156202, 4.367908, 4.216092], [5.681092, -0.000593, 6.326], [2.843408, 2.840907, 6.326], [-0.0, 0.0, -0.0], [2.8415, 2.8415, -0.0], [-0.0, -0.000395, 4.217333], [2.8415, 2.841105, 4.217333], [2.841884, -0.000198, 2.108667], [-0.000384, 2.841302, 2.108667], [2.841116, -0.000593, 6.326], [0.000384, 2.840907, 6.326]]}}, {"material": "LaAl₀.₅Lu₀.₅O₃", "is_an_ordered_model_of_an_alloy": true, "strains_along_the_cell_vectors_in_the_plane_percent": [0.78, 0.78], "principal_strains_in_the_plane_percent": [0.78, 0.78], "strain_along_the_growth_percent": -0.18, "mean_bonds_A": {"Al–O": 1.939, "Lu–O": 2.185}, "warning": "The spin–orbit shift of a valence edge with Lu 4f in it is r²SCAN's, and is too large. In LaLuO₃ the DFT code gives 0.21 eV in r²SCAN, and 0.04 eV in the hybrid itself.", "mean_B_O_B_angles_degrees": {"in the plane": 153.2, "across the plane": 150.8}, "electronic_permittivity_r2scan": 4.4, "share_of_exact_exchange": 0.227, "orbitals_of_the_edges_r2scan": {"valence": {"O 2p": 0.807, "Lu 4f": 0.155, "La 5p": 0.017, "La 5d": 0.012, "La 4f": 0.005}, "conduction": {"O 2s": 0.016, "O 2p": 0.06, "Lu 5d": 0.095, "La 5d": 0.343, "La 4f": 0.481}}, "gap_eV": {"r²SCAN": 4.728, "HSE06": 6.021, "dielectric-dependent hybrid": 6.557, "that hybrid with spin–orbit coupling": 6.441}, "structure_before_relaxing_A": {"symbols": ["O", "O", "O", "O", "O", "O", "O", "O", "O", "O", "O", "O", "Al", "Lu", "Lu", "Al", "La", "La", "La", "La"], "cell": [[5.683, 0.0, 0.0], [0.0, 5.683, 0.0], [0.0, 0.0, 7.9369]], "positions": [[1.278675, 1.562825, -0.198441], [4.120175, 1.278675, 0.198441], [1.562825, 4.404325, -0.198441], [4.404325, 4.120175, 0.198441], [0.284123, 0.0, 1.984225], [2.557377, 2.8415, 1.984225], [1.278675, 1.562825, 4.166891], [4.120175, 1.278675, 3.770009], [1.562825, 4.404325, 4.166891], [4.404325, 4.120175, 3.770009], [-0.284123, 0.0, 5.952675], [3.125623, 2.8415, 5.952675], [0.0, 0.0, 0.0], [2.8415, 2.8415, 0.0], [0.0, 0.0, 3.96845], [2.8415, 2.8415, 3.96845], [2.8415, 0.0, 1.984225], [0.0, 2.8415, 1.984225], [2.8415, 0.0, 5.952675], [0.0, 2.8415, 5.952675]]}, "structure_after_relaxing_A": {"symbols": ["O", "O", "O", "O", "O", "O", "O", "O", "O", "O", "O", "O", "Al", "Lu", "Lu", "Al", "La", "La", "La", "La"], "cell": [[5.683, 0.0, 0.0], [0.0, 5.683, 0.0], [0.061143, 0.0, 7.959622]], "positions": [[1.174524, 1.556166, 7.580327], [4.158963, 1.133253, 0.369491], [1.58518, 4.549747, 7.590132], [4.569619, 4.126834, 0.379295], [0.515772, 0.124941, 1.857988], [2.356299, 2.966441, 2.121824], [1.348034, 1.708247, 4.349302], [3.985453, 1.285334, 3.600516], [1.75869, 4.397666, 4.359106], [4.396109, 3.974753, 3.610321], [5.228371, -0.124941, 6.101635], [3.387844, 2.716559, 5.837799], [0.0, -0.0, -0.0], [2.8415, 2.8415, -0.0], [0.030572, -0.0, 3.979811], [2.872072, 2.8415, 3.979811], [2.905613, -0.190401, 2.001761], [-0.033542, 2.651099, 1.97805], [2.83853, 0.190401, 5.957861], [0.094685, 3.031901, 5.981573]]}}], "superlattice": {"thicknesses_A": {"BaSnO₃": 23.2, "LaAl₀.₅Lu₀.₅O₃": 25.9}, "atoms_held": [1, 3, 6, 8, 11, 14, 17, 20, 23, 26, 29, 31, 34, 36, 39, 42, 45, 48, 51, 53, 56, 59, 63, 66, 70, 73, 76, 79, 82, 85, 89, 92, 95, 98, 102, 105, 108, 111, 115, 118], "structure_before_relaxing_A": {"symbols": ["O", "O", "O", "O", "O", "O", "O", "O", "O", "O", "O", "O", "O", "O", "O", "O", "O", "O", "O", "O", "O", "O", "O", "O", "O", "O", "O", "O", "O", "O", "O", "O", "O", "Sn", "Sn", "Sn", "Sn", "Sn", "Sn", "Sn", "Sn", "Sn", "Sn", "Sn", "Ba", "Ba", "Ba", "Ba", "Ba", "Ba", "Ba", "Ba", "Ba", "Ba", "Ba", "O", "O", "O", "O", "O", "O", "O", "O", "O", "O", "O", "O", "O", "O", "O", "O", "O", "O", "O", "O", "O", "O", "O", "O", "O", "O", "O", "O", "O", "O", "O", "O", "O", "O", "O", "O", "O", "O", "O", "Al", "Al", "Al", "Lu", "Lu", "Lu", "Lu", "Lu", "Lu", "Lu", "Al", "Al", "Al", "La", "La", "La", "La", "La", "La", "La", "La", "La", "La", "La", "La", "La"], "cell": [[5.683, 0.0, 0.0], [0.0, 5.683, 0.0], [0.198715, -0.002172, 49.064103]], "positions": [[1.513417, 1.524631, 49.062862], [1.314702, 1.526013, 8.433425], [1.314702, 1.525223, 16.868091], [4.156202, 1.313907, 8.435907], [4.156202, 1.313117, 16.870573], [1.725513, 4.366131, 49.062862], [1.526798, 4.367513, 8.433425], [1.526798, 4.366723, 16.868091], [4.368298, 4.155407, 8.435907], [4.368298, 4.154617, 16.870573], [5.684908, 5.682802, 2.108667], [5.684908, 5.682012, 10.543333], [5.684908, 5.681222, 18.977999], [2.839592, 2.841302, 2.108667], [2.839592, 2.840512, 10.543333], [2.839592, 2.839722, 18.977999], [1.526798, 1.314302, 4.218574], [1.526798, 1.313512, 12.65324], [1.526798, 1.312722, 21.087906], [4.368298, 1.526408, 4.216092], [4.368298, 1.525618, 12.650758], [4.368298, 1.524828, 21.085424], [1.314702, 4.155802, 4.218574], [1.314702, 4.155012, 12.65324], [1.314702, 4.154222, 21.087906], [4.156202, 4.367908, 4.216092], [4.156202, 4.367118, 12.650758], [4.156202, 4.366328, 21.085424], [5.681092, 5.682407, 6.326], [5.681092, 5.681617, 14.760666], [2.843408, 2.840907, 6.326], [2.843408, 2.840117, 14.760666], [2.843408, 2.839327, 23.195332], [-0.0, 0.0, -0.0], [5.683, 5.68221, 8.434666], [5.683, 5.68142, 16.869332], [2.8415, 2.84071, 8.434666], [2.8415, 2.83992, 16.869332], [5.683, 5.682605, 4.217333], [5.683, 5.681815, 12.651999], [5.683, 5.681025, 21.086665], [2.8415, 2.841105, 4.217333], [2.8415, 2.840315, 12.651999], [2.8415, 2.839525, 21.086665], [2.841884, 5.682802, 2.108667], [2.841884, 5.682012, 10.543333], [2.841884, 5.681222, 18.977999], [5.682616, 2.841302, 2.108667], [5.682616, 2.840512, 10.543333], [5.682616, 2.839722, 18.977999], [2.841116, 5.682407, 6.326], [2.841116, 5.681617, 14.760666], [5.683384, 2.840907, 6.326], [5.683384, 2.840117, 14.760666], [5.683384, 2.839327, 23.195332], [1.128667, 1.553993, 24.805942], [1.18981, 1.553993, 32.765564], [1.250953, 1.553994, 40.725186], [4.174249, 1.13108, 25.554728], [4.235392, 1.13108, 33.51435], [4.296535, 1.13108, 41.473972], [4.158963, 1.133253, 0.369491], [1.539323, 4.547574, 24.815747], [1.600466, 4.547574, 32.775369], [1.661609, 4.547574, 40.734991], [4.584905, 4.124661, 25.564532], [4.646048, 4.124661, 33.524154], [4.707191, 4.124661, 41.483776], [4.569619, 4.126834, 0.379295], [0.531058, 0.122768, 27.043225], [0.592201, 0.122768, 35.002847], [0.653344, 0.122768, 42.962469], [2.371585, 2.964268, 27.307061], [2.432728, 2.964268, 35.266683], [2.493871, 2.964268, 43.226305], [1.36332, 1.706074, 29.534539], [1.424463, 1.706074, 37.494161], [1.485606, 1.706074, 45.453783], [4.000739, 1.283162, 28.785753], [4.061882, 1.283161, 36.745375], [4.123025, 1.283161, 44.704997], [1.773976, 4.395493, 29.544343], [1.835119, 4.395493, 37.503965], [1.896262, 4.395493, 45.463587], [4.411395, 3.97258, 28.795558], [4.472538, 3.97258, 36.75518], [4.533681, 3.97258, 44.714802], [5.182514, 5.555886, 23.32725], [5.243657, 5.555887, 31.286872], [5.3048, 5.555886, 39.246494], [5.365943, 5.555887, 47.206116], [3.40313, 2.714387, 31.023036], [3.464273, 2.714387, 38.982658], [3.525416, 2.714387, 46.94228], [5.698286, 5.680828, 25.185237], [5.759429, 5.680827, 33.144859], [5.820572, 5.680827, 41.104481], [2.856786, 2.839328, 25.185237], [2.917929, 2.839328, 33.144859], [2.979072, 2.839328, 41.104481], [2.8415, 2.8415, -0.0], [5.728858, 5.680828, 29.165048], [5.790001, 5.680828, 37.12467], [5.851144, 5.680827, 45.084292], [2.887358, 2.839327, 29.165048], [2.948501, 2.839328, 37.12467], [3.009644, 2.839328, 45.084292], [2.920899, 5.490426, 27.186998], [2.982042, 5.490426, 35.14662], [3.043185, 5.490427, 43.106242], [5.664744, 2.648926, 27.163287], [5.725887, 2.648926, 35.122909], [5.78703, 2.648926, 43.082531], [2.792673, 0.188229, 23.183476], [2.853816, 0.188229, 31.143098], [2.914959, 0.188229, 39.10272], [2.976102, 0.188229, 47.062342], [5.792971, 3.029728, 31.16681], [0.171114, 3.029728, 39.126432], [0.232257, 3.029728, 47.086054]]}, "structure_after_relaxing_A": {"symbols": ["O", "O", "O", "O", "O", "O", "O", "O", "O", "O", "O", "O", "O", "O", "O", "O", "O", "O", "O", "O", "O", "O", "O", "O", "O", "O", "O", "O", "O", "O", "O", "O", "O", "Sn", "Sn", "Sn", "Sn", "Sn", "Sn", "Sn", "Sn", "Sn", "Sn", "Sn", "Ba", "Ba", "Ba", "Ba", "Ba", "Ba", "Ba", "Ba", "Ba", "Ba", "Ba", "O", "O", "O", "O", "O", "O", "O", "O", "O", "O", "O", "O", "O", "O", "O", "O", "O", "O", "O", "O", "O", "O", "O", "O", "O", "O", "O", "O", "O", "O", "O", "O", "O", "O", "O", "O", "O", "O", "O", "Al", "Al", "Al", "Lu", "Lu", "Lu", "Lu", "Lu", "Lu", "Lu", "Al", "Al", "Al", "La", "La", "La", "La", "La", "La", "La", "La", "La", "La", "La", "La", "La"], "cell": [[5.683, 0.0, 0.0], [0.0, 5.683, 0.0], [0.198715, -0.002172, 49.064103]], "positions": [[1.2819, 1.659385, 48.712481], [1.314702, 1.526013, 8.433425], [1.317084, 1.524035, 16.852878], [4.156202, 1.313907, 8.435907], [4.165003, 1.322614, 16.885773], [1.822095, 4.610387, 48.71271], [1.526798, 4.367513, 8.433425], [1.525778, 4.363983, 16.838341], [4.368298, 4.155407, 8.435907], [4.360533, 4.161387, 16.884093], [5.804487, 5.705527, 2.142946], [5.684908, 5.682012, 10.543333], [5.736664, 5.659522, 18.981197], [2.724191, 2.85611, 2.211521], [2.839592, 2.840512, 10.543333], [2.784901, 2.841389, 18.970997], [1.503972, 1.319785, 4.322889], [1.526798, 1.313512, 12.65324], [1.652243, 1.164603, 21.248537], [4.33567, 1.48531, 4.220317], [4.368298, 1.525618, 12.650758], [4.467146, 1.604785, 20.935113], [1.320457, 4.170545, 4.322007], [1.314702, 4.155012, 12.65324], [1.247585, 4.080039, 21.151767], [4.187836, 4.335443, 4.217723], [4.156202, 4.367118, 12.650758], [4.011193, 4.499956, 21.099609], [5.652051, 5.681449, 6.355577], [5.681092, 5.681617, 14.760666], [2.867154, 2.840574, 6.348422], [2.843408, 2.840117, 14.760666], [3.00962, 2.704971, 23.072759], [-0.053357, 0.019949, 0.035144], [5.683, 5.68221, 8.434666], [5.687523, 5.68102, 16.871004], [2.8415, 2.84071, 8.434666], [2.83822, 2.840482, 16.857768], [5.687499, 5.677034, 4.264418], [5.683, 5.681815, 12.651999], [5.66921, 5.675226, 21.114301], [2.826496, 2.836095, 4.2614], [2.8415, 2.840315, 12.651999], [2.856923, 2.829775, 21.056547], [2.841972, 5.668205, 2.210674], [2.841884, 5.682012, 10.543333], [2.844209, 5.686624, 18.972369], [5.664575, 2.816365, 2.208062], [5.682616, 2.840512, 10.543333], [5.685739, 2.849808, 18.939676], [2.840531, 5.676002, 6.350339], [2.841116, 5.681617, 14.760666], [5.678772, 2.834153, 6.350164], [5.683384, 2.840117, 14.760666], [5.716663, 2.852663, 23.208941], [1.221351, 1.482783, 25.052762], [1.18981, 1.553993, 32.765564], [1.258938, 1.554118, 40.703376], [4.213108, 1.098572, 25.436765], [4.235392, 1.13108, 33.51435], [4.302931, 1.142822, 41.451625], [3.934943, 1.064967, 0.132531], [1.660164, 4.597647, 24.879378], [1.600466, 4.547574, 32.775369], [1.657637, 4.542935, 40.716478], [4.619332, 4.142123, 25.484637], [4.646048, 4.124661, 33.524154], [4.699248, 4.135882, 41.465756], [4.651097, 3.954484, 0.126653], [0.493119, 0.026091, 27.086896], [0.592201, 0.122768, 35.002847], [0.663114, 0.128966, 42.90001], [2.400294, 2.998756, 27.323161], [2.432728, 2.964268, 35.266683], [2.491733, 2.972971, 43.191928], [1.360811, 1.717184, 29.513389], [1.424463, 1.706074, 37.494161], [1.479223, 1.712359, 45.390152], [4.00323, 1.286683, 28.766672], [4.061882, 1.283161, 36.745375], [4.125562, 1.296939, 44.666171], [1.780586, 4.399904, 29.565036], [1.835119, 4.395493, 37.503965], [1.892563, 4.407071, 45.396093], [4.424237, 3.962997, 28.814716], [4.472538, 3.97258, 36.75518], [4.535072, 3.974594, 44.677262], [5.387727, 5.687013, 23.18727], [5.238877, 5.556341, 31.298473], [5.3048, 5.555886, 39.246494], [5.391263, 5.587051, 47.060763], [3.405187, 2.701796, 31.026378], [3.464273, 2.714387, 38.982658], [3.474145, 2.728954, 46.903117], [5.789291, 5.658948, 25.222299], [5.759429, 5.680827, 33.144859], [5.821349, 5.685753, 41.074459], [2.870511, 2.811527, 25.221836], [2.917929, 2.839328, 33.144859], [2.97872, 2.84282, 41.083736], [2.84541, 2.888589, 0.033311], [5.723564, 5.679161, 29.179504], [5.790001, 5.680828, 37.12467], [5.865948, 5.683694, 44.985373], [2.902452, 2.848206, 29.173669], [2.948501, 2.839328, 37.12467], [2.990386, 2.858178, 45.041792], [2.915883, 5.50114, 27.159604], [2.982042, 5.490426, 35.14662], [3.046361, 5.495259, 43.067521], [5.701371, 2.660111, 27.166131], [5.725887, 2.648926, 35.122909], [5.787885, 2.657712, 43.042613], [2.912648, 0.069263, 23.251055], [2.853912, 0.189367, 31.143515], [2.914959, 0.188229, 39.10272], [2.983012, 0.246695, 46.994118], [5.796805, 3.032237, 31.163711], [0.171114, 3.029728, 39.126432], [0.172084, 3.02958, 47.005361]]}}, "run_times": ["r²SCAN relaxation of a strained layer in the DFT code, 4 runs (20 atoms): 24 to 71 s each on 16 vCPUs (AMD EPYC, Intel Xeon).", "r²SCAN bands and permittivity of a strained layer in the DFT code, 2 runs (20 atoms): 74 to 133 s each on 16 vCPUs (AMD EPYC, Intel Xeon).", "r²SCAN, HSE06, dielectric-dependent hybrid and spin–orbit levels of a strained layer in the DFT code, 2 runs (20 atoms): 117 to 215 s each on 16 vCPUs (AMD EPYC, Intel Xeon).", "r²SCAN relaxation of the superlattice (120 atoms): 486 s on 16 vCPUs (Intel Xeon)."]}